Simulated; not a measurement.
{"material": "amorphous In₅₀Sn₂₇Ga₁₄Al₉ oxide", "nominal_atomic_percent": {"Al": 3.42, "Ga": 5.31, "In": 18.98, "O": 62.05, "Sn": 10.25}, "how_its_cells_were_made": "The learned potential PET-MAD-S 1.6 cooled 6 melts of about 101 atoms (starting temperature 3600 to 4400 K) at 80 to 250 K/ps, with its pressure corrected to DFT's, to 45% of their starting temperature, and then to 300 K in a few ps. VASP, in r²SCAN+rVV10 without spin, then relaxed each glass's atoms and volume at 0 K. Springs kept the hot anions from pairing. So fast a quench leaves more disorder than a real glass has, and the composition may really crystallise or unmix.", "cell": "Number 6 of 6. One cell's values scatter about the glass's.", "atoms_in_the_cell": {"Al": 4, "Ga": 5, "In": 19, "O": 62, "Sn": 10}, "structure": {"method": "A learned potential's quench, last relaxed in r²SCAN+rVV10 by our DFT code.", "cubic_cell_side_angstrom": 10.897, "positions_angstrom": {"Al": [[7.39, 1.22, 4.68], [10.06, 3.21, 5.49], [3.11, 1.76, 1.51], [6.36, 2.06, 2.0]], "Ga": [[3.32, 0.48, 9.4], [0.63, 7.55, 1.63], [9.91, 10.78, 5.13], [0.74, 10.4, 0.3], [6.04, 1.92, 9.57]], "In": [[2.13, 10.16, 3.82], [7.74, 8.34, 4.48], [4.46, 10.05, 6.24], [2.09, 4.05, 4.55], [6.04, 9.53, 9.35], [7.03, 4.58, 4.33], [8.32, 10.4, 1.92], [4.81, 10.0, 1.45], [0.17, 1.81, 2.47], [1.88, 1.42, 6.88], [6.3, 5.11, 10.22], [1.25, 5.94, 7.63], [9.38, 7.96, 7.33], [4.92, 4.39, 6.95], [8.25, 4.86, 7.46], [4.37, 7.22, 4.22], [1.19, 9.37, 8.1], [10.22, 5.24, 10.18], [9.58, 1.48, 7.99]], "O": [[4.85, 8.66, 7.88], [1.72, 8.83, 0.73], [0.64, 7.89, 6.7], [7.32, 6.97, 10.87], [7.96, 6.85, 6.19], [7.47, 9.79, 10.86], [8.02, 8.32, 2.44], [2.71, 2.12, 8.68], [0.25, 0.21, 3.85], [10.83, 0.11, 6.87], [2.93, 3.41, 0.57], [9.0, 1.63, 5.49], [6.78, 2.56, 0.37], [2.36, 2.48, 3.11], [10.38, 1.73, 9.87], [10.04, 9.67, 0.87], [7.12, 2.56, 3.53], [1.98, 7.56, 8.86], [5.72, 0.84, 5.19], [9.92, 6.09, 8.19], [9.08, 4.63, 4.83], [3.61, 0.2, 2.74], [10.81, 3.4, 3.7], [1.1, 5.67, 5.47], [7.56, 8.39, 8.41], [10.6, 6.5, 3.03], [3.03, 4.77, 7.66], [1.13, 4.74, 9.41], [4.02, 0.85, 0.21], [2.98, 0.61, 5.27], [9.09, 1.47, 1.67], [5.2, 0.48, 8.81], [4.99, 8.02, 2.26], [10.19, 7.03, 0.34], [1.18, 8.41, 3.27], [6.39, 5.71, 8.22], [1.58, 10.66, 9.65], [10.09, 9.06, 8.96], [0.9, 2.87, 5.88], [3.33, 5.46, 3.43], [4.83, 6.29, 6.05], [7.79, 1.6, 9.08], [6.09, 8.83, 5.56], [6.38, 0.3, 2.1], [7.85, 5.12, 2.31], [9.72, 8.75, 5.2], [8.21, 10.59, 4.15], [4.41, 8.92, 10.59], [8.32, 4.3, 9.8], [9.68, 3.42, 7.24], [1.46, 0.92, 1.23], [4.72, 2.54, 2.35], [3.26, 8.79, 4.97], [6.41, 6.53, 3.9], [10.13, 3.9, 1.0], [2.9, 10.56, 7.61], [5.55, 5.24, 1.33], [5.12, 3.51, 9.2], [2.04, 6.35, 1.08], [3.93, 3.31, 5.37], [3.91, 5.73, 10.31], [6.78, 3.82, 6.24]], "Sn": [[8.89, 8.42, 10.46], [2.97, 3.94, 9.47], [4.19, 1.75, 4.16], [6.7, 6.86, 1.9], [8.82, 2.5, 10.8], [3.56, 5.07, 1.5], [9.69, 4.77, 2.79], [6.16, 7.4, 7.08], [2.94, 7.57, 10.54], [0.41, 7.39, 4.75]]}}, "density": {"method": "The volume that VASP's r²SCAN+rVV10 gave after the learned potential's quench.", "known_error": "It was 4% from the measured density (root mean square) in 45 oxide glasses and dense films.", "g_per_cm3": 6.18}, "thermal_conductivity": {"method": "Calculated by the harmonic theory of Allen and Feldman, in r²SCAN+rVV10 without spin, by our plane-wave PAW DFT code. That relaxed the cell's atoms again at its volume, to 0.003 eV/Å, and found its force constants by perturbation theory, at 500 eV and Γ. They were interpolated to 4×4×4 wavevectors, with the long-ranged forces of the Born charges. A mode's diffusivity sums its couplings to the others by the heat flux, and we gave that sum's delta function a Gaussian's standard deviation of 1.1 meV, which is four spacings of the lower half of the modes. The modes have Bose–Einstein statistics, and the structure is frozen at every temperature. Anharmonicity, the long free paths of sound waves, any electrons' heat and a film's interfaces are left out.", "known_error": "It usually reads low, and it failed its check on films. For about 55 bulk oxide glasses at room temperature, it gave a median 0.8 of the measured value, and 0.65 to 1.1 for eight in ten. About a quarter of those were measured as diffusivities, which we multiplied by our own heat capacities. For 19 oxide and nitride films the median was 0.8 too, but that range was 0.5 to 1.6, and it predicted the changes between one laboratory's films no better than assuming none. In–Zn and In–Ga–Zn oxides read 0.45 to 0.75, and no oxide of Hf or Zr could be checked. Other temperatures are nearly unchecked, and the cold values can be much lower still, as Si₃N₄'s was at 100 K.", "at_300_k_w_per_m_k": 0.801, "along_x_y_and_z_at_300_k_w_per_m_k": [0.782, 0.785, 0.837], "by_temperature_w_per_m_k": {"100 K": 0.439, "150 K": 0.581, "200 K": 0.681, "250 K": 0.751, "300 K": 0.801, "400 K": 0.863, "500 K": 0.896, "600 K": 0.917}}, "dielectric_response": {"method": "Perturbation theory in r²SCAN+rVV10 by our DFT code, on a shifted 2×2×2 mesh, with the ions' part from the harmonic modes at Γ. One soft mode can dominate that part in a cell.", "known_error": "These weren't themselves checked against measurements. In 356 oxide cells both constants were a median 2% above those of a method in VASP, whose static constant erred by about 25% against measured oxides. That one was 1.6 to 1.8 times too high for five of nine films with much La or Zr, and only 0.4 to 0.6 of the four highest measured constants, those of Nb₂O₅, SrTa₂O₆, LaLuO₃ and a bismuth borate.", "electronic_dielectric_constant": 4.07, "static_dielectric_constant": 15.1, "mean_born_charges_e": {"Al": 2.96, "Ga": 3.09, "In": 3.25, "O": -2.06, "Sn": 3.89}}, "notes_on_the_results": {"remarks": ["2 of the 6 melts showed Bragg peaks at first, and ended amorphous only when cooled again, faster."]}, "run_times": ["r²SCAN+rVV10 relaxation, perturbation theory with a field and Allen–Feldman sums in our DFT code (100 atoms): 668 s on 16 vCPUs (AMD EPYC)."]}